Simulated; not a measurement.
{"formula": "Rb3KRh2O6", "space_group": "C2/m", "property": "refractive index and optical absorption", "method": {"name": "r²SCAN by independent particles, moved to HSE06's gap, without excitons, local fields, phonons or spin–orbit coupling", "program": "dft", "known_error": "We have no test on magnets, and in our tests on 54 other crystals with direct gaps over 1.2 eV, it missed the refractive index measured below the gap by 3% on average."}, "notes": ["The onsets share the error of HSE06's gap. In our one test on a magnet of a 4d or 5d metal HSE06's gap was about 2 eV wider than the measured one, and in 44 magnetic insulators of 3d metals it missed by 0.7 eV on average.", "Coordinates of k are in the reciprocal axes of the conventional cell.", "The remaining notes are on the crystal's structure and ground state.", "r²SCAN can choose the wrong magnetic order, or give one to a crystal that really has none."], "caution": "Some of these results are doubtful; see the notes after them.", "structure": {"cell": {"a": 11.031, "b": 6.581, "c": 7.401, "beta": 101.81}, "sites": [["Rb", "2a", 0, 0, 0], ["Rb", "4i", 0.3229, 0, 0.7352], ["K", "2c", 0, 0, 0.5], ["Rh", "4i", 0.3355, 0, 0.2584], ["O", "4i", 0.1937, 0, 0.3471], ["O", "8j", 0.1047, 0.2591, 0.7783]], "relaxed_in": "r²SCAN", "starting_structure": "a calculated one from the Alexandria database"}, "values": {"refractive_index_at_long_wavelengths": 1.83, "electronic_permittivity": 3.36, "refractive_index_at_589_nm": 2.44, "refractive_index_at_589_nm_by_polarisation": {"nearly perpendicular to the ab plane": 1.67, "at 10° from a": 2.12, "along b": 3.24}, "birefringence_at_long_wavelengths": 0.385, "birefringence_at_589_nm": 1.575, "abbe_number": null, "onset_of_direct_absorption_at_1_per_μm_eV": 2.14, "onset_above_band_gap_eV": 0.04, "onset_of_direct_absorption_at_10_per_μm_eV": 2.14, "direct_absorption_at_589_nm_per_μm": 0, "efficiency_of_an_ideal_solar_cell_0.5_μm_thick_by_direct_absorption_percent": 7.5}, "ground_state": {"method": "r²SCAN", "program": "dft", "energy_above_hull_meV_per_atom": 88, "magnetic_order": "antiferromagnetic", "kind_of_order_is_decided_in_this_method": false}, "notes_on_the_results": {"notes": ["Every transition is moved up by 1.44 eV, which makes the least direct gap 2.14 eV, as in HSE06. The band gap in HSE06 is 2.10 eV, and without phonons nothing is absorbed between the two.", "The transition across r²SCAN's least direct gap, at a point near k = (1, 0.28, 0), is weak: its Kane energy 2|p|²/m is 0.01 eV, as a mean over polarisations. No transition at that point up to 3.0 eV higher has a mean Kane energy of 1 eV. But absorption is strong just above that gap, so the transition across the least direct gap doesn't describe the edge.", "Some polarisation reaches 1 per μm at 2.14 eV, but from 2.52 to 2.94 eV none does, and only at 2.97 eV do they all. The first polarisation lies along b and the last at 20° from a, 90° apart. In between, the strongest absorption falls back to 0.00 per μm, at 2.66 eV.", "Up to 9 eV, the mean ε₂, smoothed by 0.1 eV, has 5 peaks, of which the lowest in energy and the most prominent are 0.29 at 3.6 eV, 3.1 at 5.0 eV, 7.3 at 6.8 eV and 4.3 at 8.6 eV.", "The mean index doesn't rise from 656 nm to 486, where it is 1.96 and 1.81, so it has no Abbe number.", "Sunlight (AM1.5G) offers 12.5 mA/cm² above the band gap of 2.10 eV, of which a film 500 nm thick on a mirror, with no reflection at its front, absorbs 4.6. With only the radiative loss of a perfect absorber with that gap, a film's efficiency would be 7.5%. That is as uncertain as the absorption near the edge.", "The shift exceeds the gap that it corrects, so the strength of the absorption near the edge is uncertain. Where that absorption is strong, the index is uncertain too, even at long wavelengths. In a magnet one shift for all transitions is crude, and those within an ion's own shell, which colour many such crystals, are missing.", "A weaker band lies below the main absorption, and the onset at 1 per μm may be either's.", "The remaining notes are on the crystal's structure and ground state.", "The crystal's relaxation moved far from the starting structure.", "The crystal's relaxation began in space group P-3m1 with 12 atoms in the primitive cell, and didn't keep that symmetry.", "The magnetic order is undecided, since the lowest states are too close to rank with confidence.", "The gap depends on the order: in r²SCAN and on the same k-points, another state, with a net moment of 2.0 μB per formula unit, has a gap that is 0.10 eV narrower.", "Without a U, the gap in r²SCAN of a compound with moments on an open d shell can be several times too narrow.", "The ground state leaves out spin–orbit coupling, which is strong on Rh, and can change or remove the moments, and with them the order and any gap."]}, "run_times": {"this_property": ["HSE06 single point with band energies (12 atoms, 30 k-points, bands at 5 k-points, spin-polarised): 29 s on 16 vCPUs (AMD EPYC).", "r²SCAN single point with independent-particle optics (12 atoms, 180 k-points, 113 bands, k·p interpolation between the k-points, spin-polarised): 81 s on 16 vCPUs (Intel Xeon).", "r²SCAN single point with independent-particle optics (12 atoms, 180 k-points, 1 k-point for the optics, 28 empty bands, spin-polarised): 57 s on 16 vCPUs (Intel Xeon).", "Together these used 45 vCPU-minutes."]}}